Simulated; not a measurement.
{"formula": "Rh4Zn3Ge", "space_group": "R-3m", "property": "optical response and colour of a metal", "method": {"name": "r²SCAN", "program": "dft", "known_error": "In our tests on 21 metals, its reflectance near 633 nm missed the measured one by 4 percentage points in the median, but by 19 to 28 in copper, TiN and AuAl₂, and in an earlier test by 38 in VN."}, "notes": ["The spectrum is that of independent particles, without local fields or spin–orbit coupling. The free electrons' damping isn't calculated, but taken as 0.1 eV. The transitions between bands are smeared by 0.1 eV, and their lifetimes, which would smooth peaks and dips, are left out.", "A reflectance is a flat surface's at normal incidence, and the colour is that of its mirror reflection in daylight. They and ε are means over polarisations. The film is free-standing and has that mean ε, and the sunlight is AM1.5G. The sphere is far smaller than the wavelength, and a value for a range is a mean over photon energy.", "The lowest plasmon is taken as the first energy at which ε₁ rises through zero with an ε₂ under 2, or under 5 if that zero is sharp. The strongest peak of energy loss can lie far higher. Over 8 eV ε₁ often grazes zero, so the plasmon can be many eV wide, and another zero could have counted. Its energy hasn't been tested against measurement."], "values": {"unscreened_plasma_energy_of_free_electrons_eV": 5.59, "least_unscreened_plasma_energy_over_polarisations_eV": 5.41, "polarisation_of_plasmon_and_onset": "none, as they are those of the mean ε", "lowest_plasmon_eV": 19.15, "interband_onset_eV": null, "reflectance_percent": {"450 nm": 51, "550 nm": 51, "633 nm": 49, "650 nm": 49}, "permittivity_at_633_nm": {"ε1": 2.1, "ε2": 17}, "interband_ε2": {"0.5 eV": 24, "0.75 eV": 15, "1 eV": 15, "1.25 eV": 16, "1.5 eV": 17, "2 eV": 17, "3 eV": 12, "5 eV": 4.5}, "colour_CIELAB": {"L*": 76, "a*": -2, "b*": 0, "C*": 2}, "sunlight_absorbed_by_an_opaque_piece_percent": 43, "daylight_through_a_10_nm_film_percent": 25, "width_of_hyperbolic_range_eV": 0.0, "absorption_of_a_small_sphere_in_water_um2_per_um3": {"400 to 700 nm": 17, "700 to 1350 nm": 7.5}, "mean_interband_ε2_from_800_to_2500_nm": 17}, "structure": {"cell": {"a": 4.229, "c": 20.66}, "sites": [["Rh", "6c", 0, 0, 0.1282], ["Rh", "6c", 0, 0, 0.3789], ["Zn", "3a", 0, 0, 0], ["Zn", "6c", 0, 0, 0.2547], ["Ge", "3b", 0, 0, 0.5]], "relaxed_in": "r²SCAN", "starting_structure": "a guess, made by putting other elements into another crystal's structure, and relaxing or resizing it with learned potentials"}, "ground_state": {"method": "r²SCAN", "program": "dft", "energy_above_hull_meV_per_atom": 0, "magnetic_order": "none"}, "notes_on_the_results": {"notes": ["The free electrons' plasma energy is 5.59 eV (5.7 across c and 5.4 along c). The mean ε₁ first rises through zero at 1.55 eV, but with an ε₂ of 18 that is too damped to count as a plasmon. The lowest zero that is sharp, or has little loss, is the plasmon at 19.15 eV.", "Up to 8 eV, the mean ε₂ of the transitions between bands has a local peak of 8.7 at 6.0 eV. It is already over 1 at 0.3 eV, the lowest energy that is looked at, so no onset is given. A clear window, in which it stays under 1 just above the plasmon, is looked for only where the plasmon lies under 5 eV.", "Between 0.5 and 5 eV, a small sphere of it in water absorbs with its most prominent peak at 4.48 eV, where its cross-section for each volume is 62 μm² per μm³ and ε is −0.03 + 5.6i. The sphere's plasmon needs ε₁ near −3.5 and a small ε₂.", "From 7.68 eV to 8 eV, the highest that is looked at, ε₁ is negative for one polarisation and positive for another, and that is the widest of several such stretches. But to count as hyperbolic it has to be larger in size than ε₂ in both, and no such range is 0.05 eV wide. Within that stretch it comes nearest at 7.99 eV, where ε is 0.72 + 7.3i across c and −0.50 + 6.5i along c."]}, "run_times": {"this_property": ["r²SCAN single point with independent-particle optics (8 atoms, 500 k-points, 114 bands, k·p interpolation between the k-points): 79 s on 4 vCPUs (AMD EPYC)."]}}